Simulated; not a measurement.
{"formula": "Sr3DyRhO6", "space_group": "R-3c", "property": "relaxed structure and formation energy", "method": {"name": "r²SCAN", "program": "our DFT code", "known_error": "On compounds of trivalent lanthanides with 4f in the core in our tests, it missed measured volumes by 1.5% and five formation enthalpies by 0.1 eV per atom on average. Its competing phases and elements may have used any of our builds. Put on one zero, their energies agreed within 0.13 meV per atom in nine of ten, but about one magnetic run in fifty ended in another state."}, "notes": ["A learned potential took the relaxation's first steps, and DFT finished it. No distortion of lower symmetry was looked for, except any that an order of spins or orbitals brings, so the crystal may be unstable against one.", "The hull is built from a list of measured and predicted phases of these elements, in the same method. Most of those were relaxed by a learned potential and then loosely by DFT, which in a few left the potential's cell as it was.", "Our list of phases has no other structure of this formula, so none was compared.", "Dy is calculated as trivalent, with its 4f electrons held in the core, so their moment and levels are left out. Its PAW file is pslibrary's, regenerated with an added f projector that was set by agreement with VASP.", "Holding 4f in the core leaves false steps in formation energy from one lanthanide to the next. In our tests against measurement, and relative to La₂O₃, the sesquioxides in plain r²SCAN are bound too weakly by 0.4 eV for each Pr, 0.25 for Nd and 0.1 for Sm, and too strongly by up to 0.1 for Tb to Er and 0.2 for Tm. Gd's and Lu's, with 4f in the valence, are 0.15 and 0.2 too weak on that scale. The steps are smaller in alloys. The energy above the hull mostly cancels these steps. A frozen 4f shell overstates the lanthanides' contraction. In our r²SCAN tests against measured cells, insulators' volumes were typically 2% too large with Pr or Nd and 1 to 2% too small with Dy to Tm, against 0.5% too large with Y, La or Lu.", "The gap in r²SCAN is usually too narrow, but the 4f levels that are left out, above all Pr's and Tb's, can really lie inside a wide gap, and make the real one narrower still."], "structure": {"cell": {"a": 9.777, "c": 11.318}, "sites": [["Sr", "18e", 0.3695, 0, 0.25], ["Dy", "6a", 0, 0, 0.25], ["Rh", "6b", 0, 0, 0], ["O", "36f", 0.0224, 0.1789, 0.3876]], "relaxed_in": "r²SCAN", "before_relaxation": {"source": "a calculated one from the Materials Project", "space_group": "R-3c", "cell": {"a": 9.882, "c": 11.428}, "sites": [["Sr", "18e", 0.3687, 0, 0.25], ["Dy", "6a", 0, 0, 0.25], ["Rh", "6b", 0, 0, 0], ["O", "36f", 0.0225, 0.1792, 0.387]]}}, "values": {"formation_energy_eV_per_atom": -2.832, "energy_above_hull_meV_per_atom": 0, "band_gap_eV": 2.62, "gap_is_direct": false, "least_direct_gap_eV": 2.67, "density_g_per_cm3": 6.64, "volume_Å3_per_atom": 14.2, "magnetic_order_without_4f_moments": "none", "dimensions_of_bonding": 3, "is_polar": false, "nearest_neighbours_Å": {"Rh–O": 2.08, "Dy–O": 2.27, "Sr–O": 2.52}, "neighbours": {"Sr": "8 O at 2.52 to 2.73 Å", "Dy": "6 O at 2.27 Å [DyO₆ trigonal prism]", "Rh": "6 O at 2.08 Å [RhO₆ octahedron, angles 87 to 93°]", "O": "1 Rh at 2.08 Å, 1 Dy at 2.27 Å and 4 Sr at 2.52 to 2.73 Å"}, "shortest_distances_of_other_pairs_Å": {"Dy–Rh": 2.83, "Sr–Rh": 3.24, "Sr–Dy": 3.61, "Sr–Sr": 3.63}, "lowest_mixture_of_other_formulas": [{"formula": "Sr4RhO6", "space_group": "R-3c", "share_of_atoms": 0.75, "formation_energy_eV_per_atom": -2.512, "structure_is_from": "the Materials Project"}, {"formula": "Dy2O3", "space_group": "Ia-3", "share_of_atoms": 0.227, "formation_energy_eV_per_atom": -3.911, "structure_is_from": "the Materials Project"}, {"formula": "Rh", "share_of_atoms": 0.023}], "energy_above_that_mixture_meV_per_atom": -60}, "notes_on_the_results": {"notes": ["Through its 8 O, Sr shares faces with 4 Sr and 2 Rh, edges with 4 Sr and 3 Dy, and corners with 4 Sr, 2 Dy and 2 Rh. Through its 6 O, Dy shares faces with 2 Rh, edges with 9 Sr, and corners with 6 Sr. Through its 6 O, Rh shares faces with 6 Sr and 2 Dy, and corners with 6 Sr.", "The formation energy is relative to fcc Sr (ferromagnetic in r²SCAN, unlike the real metal; the moments lower that metal by about 8 meV per Sr atom), hcp Dy (taken without spin, though weak 5d moments would lower that metal by about 20 meV per atom in r²SCAN with 4f frozen), fcc Rh and O₂ molecules.", "The relaxed crystal is itself among the listed phases, one from the Materials Project, and the Materials Project or the COD lists a sample in its space group.", "No moments survive from a start with parallel spins.", "The band gap is indirect, from the zone-boundary point k = (0.5, 0.5, 0) to a point near k = (0.48, 0.05, 0.25). The least direct gap lies at the zone-boundary point k = (0.5, 0.5, 0). Here k is in the reciprocal axes of the conventional cell."]}, "run_times": {"relaxation_and_ground_state": ["The learned potential PET-OMat, first guess at the structure, which DFT may not use (22 atoms): 8 s on 4 vCPUs (Intel Xeon).", "Our DFT code, r²SCAN single point, 2 runs (22 atoms): 15 s (32 k-points, spin-polarised) and 18 s (128 k-points) on 4 vCPUs (AMD EPYC).", "Our DFT code, r²SCAN relaxation (22 atoms, 32 k-points, 5 steps): 16 s on 4 vCPUs (AMD EPYC).", "Our DFT code, r²SCAN single point with band energies, 3 runs (22 atoms, 32 k-points): from 9 s (bands at 37 k-points) to 11 s (bands at 33 k-points) on 16 vCPUs (AMD EPYC), summing to 31 s.", "Together these used 12 vCPU-minutes."]}}